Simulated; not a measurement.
{"material": "amorphous Ti₀.₆Hf₀.₄O₁.₇₁N₀.₁₉ on Si", "family": "amorphous insulators on silicon, germanium and other cubic channels", "design": {"channel": "Si", "host": "Ti", "guest": "Hf", "share": 0.4, "nitrogen": 0.1}, "what": "one cell of amorphous Ti₀.₆Hf₀.₄O₁.₇₁N₀.₁₉", "formula": "Hf14Ti21N6O61", "method": "Quenched from the melt with the learned potential PET-MAD, which also gave the vibrations, and relaxed with its cell in r²SCAN (our DFT code). The gap with vibrations is from one snapshot, so its difference from the gap at rest is noisy. A gap is at Γ. It passes over one filled level for every 20 anions, and up to as many empty ones that are spread over fewer than ten atoms. The optical permittivity is from r²SCAN in VASP.", "check_against_measurements": {"summary": "This method failed its check, against internal photoemission from one group on 12 channels and photoemission from seven groups on silicon. Between channels, a change in the insulator's conduction edge over the channel's valence edge was 0.68 eV off (root mean square), where 0.5 was allowed and predicting no change gives 0.70. A change of insulator was 0.69 eV off for electrons, against 0.64, and 0.87 for holes, against 0.92. Without silica, both were about twice as far off as predicting no change. Against internal photoemission, the conduction edges of insulators other than silica lay 0.5 eV too low on silicon, on average, and 0.5 eV too high on germanium. Barriers for holes were 0.7 eV too high on average, and Al₂O₃'s and HfO₂'s on silicon 0.9 to 2.3 eV too high. Nine of the alloy channels weren't compared, SiGe among them. The channel's gap, which the barrier for electrons subtracts, is unchecked, as are the density, the permittivity and the bonds.", "properties": {}}, "caveats": ["By our own rule, a cell is partly crystallised if its cations' strongest Bragg peak is over half a perfect crystal's. Glassy ones have 0.15 to 0.4 of it, and some lie between.", "The hybrid's gaps of these glasses can miss those of real films by about 2 eV either way. Silica's is 9.9 eV against a measured 8.9 (Afanas'ev and Stesmans, 2000)."], "quench_ps": 13.8, "partly_crystallised": false, "density_g_cm3": 5.94, "optical_permittivity_zz": 5.06, "gap_ev": {"r2scan": 2.92, "hse06": 3.986, "dielectric_dependent_pbe0": 4.285, "dielectric_dependent_pbe0_with_vibrations": 3.984}, "cations": {"Hf": {"anions_around": 6.786, "median_bond_angstrom": 2.142}, "Ti": {"anions_around": 5.571, "median_bond_angstrom": 1.953}}, "largest_force_left_ev_angstrom": 0.213, "structure_from_learned_potential": {"lattice_angstrom": [[11.024, 0.0, 0.0], [0.0, 11.024, 0.0], [0.0, 0.0, 11.024]], "sites_fractional": [["O", 0.8992, 0.4561, 0.3854], ["O", 0.2661, 0.7821, 0.121], ["O", 0.0287, 0.717, 0.2163], ["O", 0.3804, 0.4604, 0.9923], ["Ti", 0.8795, 0.0846, 0.0618], ["Ti", 0.099, 0.8004, 0.3473], ["N", 0.0796, 0.1873, 0.8567], ["Ti", 0.9116, 0.6049, 0.2979], ["O", 0.6038, 0.65, 0.6263], ["O", 0.0547, 0.3133, 0.4293], ["Hf", 0.1639, 0.1026, 0.2155], ["O", 0.8234, 0.2301, 0.4724], ["Ti", 0.8375, 0.5788, 0.0065], ["O", 0.0259, 0.9856, 0.0241], ["O", 0.5708, 0.2382, 0.6112], ["Hf", 0.2884, 0.3908, 0.1407], ["Hf", 0.4214, 0.9018, 0.0455], ["Ti", 0.0794, 0.2598, 0.7027], ["O", 0.7324, 0.1113, 0.1437], ["Ti", 0.7501, 0.5907, 0.6882], ["O", 0.0335, 0.6352, 0.4277], ["Ti", 0.3328, 0.43, 0.8343], ["O", 0.2731, 0.0217, 0.078], ["Hf", 0.7568, 0.8226, 0.9257], ["O", 0.2815, 0.5942, 0.7803], ["O", 0.5944, 0.5633, 0.2388], ["O", 0.777, 0.3152, 0.2347], ["O", 0.1979, 0.0993, 0.4087], ["N", 0.882, 0.2464, 0.0138], ["N", 0.1696, 0.4024, 0.846], ["Ti", 0.8978, 0.2809, 0.3351], ["N", 0.8228, 0.0052, 0.9116], ["O", 0.4856, 0.3713, 0.1742], ["Hf", 0.309, 0.5676, 0.5871], ["N", 0.3875, 0.0792, 0.6029], ["O", 0.7938, 0.6433, 0.8376], ["O", 0.992, 0.1649, 0.2236], ["O", 0.1121, 0.9274, 0.2402], ["O", 0.6372, 0.8141, 0.7914], ["N", 0.2202, 0.2418, 0.6112], ["Ti", 0.2115, 0.0575, 0.5696], ["Ti", 0.6279, 0.0348, 0.2629], ["Hf", 0.2384, 0.8027, 0.7648], ["Hf", 0.5439, 0.537, 0.0593], ["O", 0.6129, 0.9132, 0.0025], ["O", 0.5352, 0.5934, 0.8758], ["O", 0.127, 0.7264, 0.899], ["Ti", 0.5532, 0.0522, 0.5765], ["O", 0.8901, 0.5327, 0.1499], ["Ti", 0.9941, 0.7695, 0.5934], ["Ti", 0.0316, 0.4736, 0.4942], ["O", 0.0228, 0.4341, 0.6592], ["O", 0.4877, 0.9779, 0.1983], ["O", 0.4804, 0.7229, 0.1137], ["O", 0.3862, 0.7395, 0.6346], ["O", 0.4415, 0.0453, 0.9211], ["O", 0.3371, 0.5426, 0.2419], ["O", 0.1881, 0.9677, 0.8409], ["Ti", 0.5104, 0.7189, 0.7806], ["Hf", 0.2692, 0.1202, 0.9177], ["O", 0.3909, 0.8102, 0.868], ["O", 0.6315, 0.2123, 0.9529], ["O", 0.2552, 0.7548, 0.3754], ["Hf", 0.0882, 0.5606, 0.8035], ["O", 0.2024, 0.4685, 0.4778], ["O", 0.4379, 0.5787, 0.4632], ["O", 0.2532, 0.2644, 0.2699], ["O", 0.1961, 0.8993, 0.6114], ["Hf", 0.0004, 0.0148, 0.8198], ["Ti", 0.5114, 0.7415, 0.5126], ["O", 0.7196, 0.9047, 0.2701], ["O", 0.0373, 0.1001, 0.65], ["O", 0.9682, 0.8559, 0.73], ["O", 0.4977, 0.7658, 0.3427], ["O", 0.6427, 0.4102, 0.4394], ["O", 0.3926, 0.3218, 0.4572], ["Ti", 0.2279, 0.2899, 0.4377], ["O", 0.7563, 0.4278, 0.6669], ["O", 0.5683, 0.8856, 0.5472], ["Ti", 0.3528, 0.7071, 0.2457], ["O", 0.3661, 0.2545, 0.8148], ["Ti", 0.7299, 0.2889, 0.0698], ["O", 0.1291, 0.6706, 0.6475], ["O", 0.9994, 0.8665, 0.463], ["O", 0.3958, 0.4335, 0.671], ["O", 0.6025, 0.0916, 0.4157], ["O", 0.7806, 0.6849, 0.3307], ["Ti", 0.6167, 0.0613, 0.8942], ["Hf", 0.0814, 0.8129, 0.0657], ["Ti", 0.3988, 0.2507, 0.6393], ["Hf", 0.4987, 0.445, 0.3437], ["O", 0.1228, 0.4445, 0.1116], ["Hf", 0.0509, 0.336, 0.9853], ["O", 0.2088, 0.2367, 0.0506], ["O", 0.9137, 0.748, 0.0096], ["O", 0.7022, 0.4527, 0.0153], ["O", 0.9602, 0.4919, 0.9178], ["O", 0.624, 0.0535, 0.7327], ["Hf", 0.6431, 0.7466, 0.2264], ["O", 0.6986, 0.6859, 0.0548], ["Ti", 0.7039, 0.3185, 0.5519], ["O", 0.8714, 0.6562, 0.6009]]}, "structure_after_r2scan": {"lattice_angstrom": [[10.843, -0.005, 0.822], [-0.005, 10.712, -0.012], [0.822, -0.012, 11.047]], "sites_fractional": [["O", 0.8738, 0.4543, 0.4505], ["O", 0.2506, 0.7615, 0.2], ["O", 0.0004, 0.7091, 0.2201], ["O", 0.3937, 0.4421, 0.981], ["Ti", 0.8085, 0.0588, 0.0842], ["Ti", 0.1166, 0.7621, 0.3317], ["N", 0.0661, 0.2064, 0.8959], ["Ti", 0.9021, 0.5664, 0.3022], ["O", 0.6272, 0.6365, 0.6016], ["O", 0.0532, 0.3149, 0.4592], ["Hf", 0.2063, 0.0743, 0.2237], ["O", 0.8127, 0.2168, 0.4575], ["Ti", 0.8254, 0.5555, 0.9974], ["O", 0.9807, 0.0045, 0.045], ["O", 0.5804, 0.2333, 0.5843], ["Hf", 0.2965, 0.3787, 0.1391], ["Hf", 0.4068, 0.8907, 0.0339], ["Ti", 0.0862, 0.2871, 0.738], ["O", 0.6225, 0.1136, 0.1246], ["Ti", 0.7702, 0.5981, 0.6947], ["O", 0.0482, 0.5962, 0.3885], ["Ti", 0.3423, 0.4555, 0.8208], ["O", 0.2285, 0.9657, 0.0483], ["Hf", 0.7777, 0.8241, 0.8983], ["O", 0.2708, 0.6136, 0.8157], ["O", 0.57, 0.5939, 0.209], ["O", 0.9311, 0.4052, 0.2355], ["O", 0.2087, 0.0874, 0.4259], ["N", 0.8307, 0.2339, 0.0832], ["N", 0.1827, 0.4029, 0.8238], ["Ti", 0.9413, 0.2833, 0.354], ["N", 0.7993, 0.0237, 0.9161], ["O", 0.523, 0.3599, 0.1534], ["Hf", 0.3129, 0.5991, 0.5594], ["N", 0.3901, 0.0707, 0.6113], ["O", 0.8684, 0.6263, 0.8372], ["O", 0.0328, 0.1859, 0.2342], ["O", 0.0912, 0.9261, 0.2541], ["O", 0.6936, 0.762, 0.7581], ["N", 0.228, 0.2439, 0.6153], ["Ti", 0.2126, 0.0619, 0.5849], ["Ti", 0.5585, 0.9985, 0.2533], ["Hf", 0.2452, 0.8071, 0.7755], ["Hf", 0.5352, 0.552, 0.0292], ["O", 0.5981, 0.9006, 0.9685], ["O", 0.5261, 0.5935, 0.8411], ["O", 0.1088, 0.752, 0.9202], ["Ti", 0.5567, 0.0462, 0.5688], ["O", 0.8145, 0.5791, 0.1664], ["Ti", 0.0225, 0.7951, 0.6187], ["Ti", 0.0187, 0.4885, 0.524], ["O", 0.0072, 0.4384, 0.6959], ["O", 0.394, 0.9964, 0.1997], ["O", 0.4416, 0.7116, 0.0801], ["O", 0.3958, 0.7393, 0.6425], ["O", 0.4381, 0.0627, 0.938], ["O", 0.3466, 0.5183, 0.2493], ["O", 0.188, 0.9891, 0.8255], ["Ti", 0.5257, 0.7284, 0.7505], ["Hf", 0.2738, 0.1274, 0.9067], ["O", 0.4012, 0.8272, 0.8534], ["O", 0.6398, 0.2297, 0.9066], ["O", 0.2628, 0.715, 0.4135], ["Hf", 0.0802, 0.561, 0.829], ["O", 0.2, 0.4681, 0.5004], ["O", 0.467, 0.6053, 0.4281], ["O", 0.2694, 0.255, 0.2794], ["O", 0.1735, 0.8897, 0.626], ["Hf", 0.9944, 0.0382, 0.8432], ["Ti", 0.5998, 0.7242, 0.4677], ["O", 0.7286, 0.9326, 0.203], ["O", 0.0378, 0.1179, 0.6792], ["O", 0.9374, 0.8676, 0.7611], ["O", 0.533, 0.8114, 0.2928], ["O", 0.658, 0.41, 0.3987], ["O", 0.4047, 0.3287, 0.4457], ["Ti", 0.2351, 0.2954, 0.4461], ["O", 0.7408, 0.4357, 0.6683], ["O", 0.5979, 0.8755, 0.5312], ["Ti", 0.3869, 0.6908, 0.2656], ["O", 0.3786, 0.2618, 0.7991], ["Ti", 0.6662, 0.2743, 0.057], ["O", 0.1359, 0.666, 0.6627], ["O", 0.0171, 0.8398, 0.4693], ["O", 0.3992, 0.4548, 0.6493], ["O", 0.5632, 0.0721, 0.39], ["O", 0.7468, 0.6905, 0.3625], ["Ti", 0.6167, 0.0637, 0.88], ["Hf", 0.053, 0.8404, 0.0851], ["Ti", 0.4045, 0.2641, 0.629], ["Hf", 0.5125, 0.4407, 0.3218], ["O", 0.1403, 0.4362, 0.1121], ["Hf", 0.024, 0.3006, 0.0688], ["O", 0.2279, 0.209, 0.0687], ["O", 0.8726, 0.7843, 0.045], ["O", 0.7003, 0.4471, 0.9893], ["O", 0.9703, 0.4666, 0.9728], ["O", 0.6195, 0.0306, 0.7228], ["Hf", 0.7069, 0.7411, 0.1896], ["O", 0.683, 0.6818, 0.0092], ["Ti", 0.7133, 0.3422, 0.5291], ["O", 0.9115, 0.6416, 0.599]]}, "run_times": ["r²SCAN and HSE06 on the channel's crystal in our DFT code (8 atoms): 26 s on 16 vCPUs (Intel Xeon).", "melt, quench and vibrations of the glass with PET-MAD, 6 runs (102 atoms): 1,006 to 1,178 s each on 4 vCPUs (Intel Xeon).", "r²SCAN relaxation of the glass in our DFT code, 6 runs (102 atoms): 224 to 1,643 s each on 16 vCPUs (AMD EPYC, Intel Xeon).", "levels of the glass in our DFT code, once with HSE06 and twice with dielectric-dependent PBE0, 6 runs (102 atoms): 353 to 1,717 s each on 16 vCPUs (AMD EPYC).", "melt and quench of the insulator on the channel with PET-MAD, 10 runs (219 atoms): 956 to 1,592 s each on 16 vCPUs (AMD EPYC, Intel Xeon).", "r²SCAN relaxation of the stack in our DFT code, 10 runs (219 atoms): 168 to 379 s each on 16 vCPUs (AMD EPYC, Intel Xeon)."]}